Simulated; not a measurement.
{"formula": "Ho2O2S", "space_group": "P-3m1", "property": "Seebeck coefficient against doping and temperature", "of": {"carriers": "electrons"}, "method": {"name": "Boltzmann equation at a constant relaxation time, on HSE06's bands without spin–orbit coupling, as our own script fitted them to its levels and r²SCAN's", "program": "Our DFT code and BoltzTraP2 26.3.1", "known_error": "In our only tests with gaps over 1 eV in r²SCAN, on three oxides and TiCoSb, whose gaps reach 2.2 eV, it fell short of all 14 measured coefficients, typically by a third. Those tests were with spin–orbit coupling."}, "notes": ["BoltzTraP2 interpolated the bands from 184 k-points that symmetry leaves distinct, and misses further points near the edges by about 1 meV.", "Each mass is that of one parabolic band with as many electrons and the same conductivity or Seebeck coefficient.", "The values without an axis are for grains of all orientations side by side.", "While one sign of carrier conducts, the coefficient depends on how the relaxation time changes with energy, and not on its length. The second set of values has scattering in proportion to the density of states, which in doped crystals missed measurements by more, nearly always falling short, and sometimes had the wrong sign.", "Doping only moves the Fermi level in the static crystal's bands, which is crude at 10²¹ per cm³. Phonon drag and polarons are left out, and whether the crystal can be so doped or so heated isn't calculated.", "The remaining notes are on the crystal's structure and ground state.", "Ho is calculated as trivalent, with its 4f electrons held in the core, so their moment and levels are left out. Its PAW file is pslibrary's, regenerated with an added f projector that was set by agreement with VASP.", "The gap in r²SCAN is usually too narrow, but the 4f levels that are left out, above all Pr's and Tb's, can really lie inside a wide gap, and make the real one narrower still."], "caution": "Some of these results are doubtful; see the notes after them.", "values": {"net_doping_per_cm3": [1e+18, 1e+19, 1e+20, 1e+21], "seebeck_coefficient_microvolt_per_K": {"300 K": [-495, -299, -128, -39], "600 K": [-596, -398, -212, -78], "900 K": [-659, -461, -269, -114]}, "seebeck_coefficient_with_scattering_by_density_of_states_microvolt_per_K": {"300 K": [-440, -247, -84, -15], "600 K": [-531, -335, -150, -28], "900 K": [-586, -389, -198, -48]}, "seebeck_coefficient_by_axis_microvolt_per_K": {"a": {"300 K": [-494, -299, -127, -38], "600 K": [-594, -397, -210, -74], "900 K": [-655, -457, -265, -107]}, "c": {"300 K": [-496, -301, -130, -42], "600 K": [-600, -403, -216, -87], "900 K": [-668, -470, -279, -128]}}, "conductivity_over_relaxation_time_1e18_per_ohm_m_s": {"300 K": [0.044, 0.44, 4.3, 37], "600 K": [0.042, 0.42, 4.1, 36], "900 K": [0.04, 0.4, 3.9, 34]}, "conductivity_over_relaxation_time_by_axis_1e18_per_ohm_m_s": {"a": {"300 K": [0.048, 0.48, 4.6, 39], "600 K": [0.045, 0.45, 4.4, 38], "900 K": [0.042, 0.42, 4.1, 35]}, "c": {"300 K": [0.037, 0.37, 3.6, 33], "600 K": [0.036, 0.36, 3.5, 33], "900 K": [0.035, 0.35, 3.4, 32]}}, "fermi_level_above_the_conduction_band_bottom_eV": {"300 K": [-0.08, -0.02, 0.07, 0.29], "600 K": [-0.22, -0.1, 0.04, 0.28], "900 K": [-0.39, -0.21, -0.02, 0.26]}, "conductivity_mass_in_electron_masses": {"300 K": [0.64, 0.64, 0.66, 0.76], "600 K": [0.67, 0.67, 0.68, 0.78], "900 K": [0.71, 0.71, 0.72, 0.83]}, "seebeck_mass_in_electron_masses": {"300 K": [1.0, 1.0, 1.1, 1.3], "600 K": [1.1, 1.1, 1.1, 1.4], "900 K": [1.2, 1.2, 1.2, 1.4]}, "highest_power_factor_over_relaxation_time_1e10_W_per_m_K2_s": {"300 K": 7.2, "600 K": 23, "900 K": 44}, "doping_at_that_power_factor_per_cm3": {"300 K": 3e+20, "600 K": 5e+20, "900 K": 9e+20}, "seebeck_coefficient_at_that_power_factor_microvolt_per_K": {"300 K": -77, "600 K": -114, "900 K": -122}, "with_a_coefficient_of_at_least_100_microvolt_per_K": {"highest_power_factor_over_relaxation_time_1e10_W_per_m_K2_s": {"300 K": 7.1}, "doping_at_that_power_factor_per_cm3": {"300 K": 2e+20}, "seebeck_coefficient_at_that_power_factor_microvolt_per_K": {"300 K": -101}}, "gap_of_these_bands_eV": 4.12}, "structure": {"cell": {"a": 3.761, "c": 6.551}, "sites": [["Ho", "2d", "1/3", "2/3", 0.2834], ["O", "2d", "1/3", "2/3", 0.6289], ["S", "1a", 0, 0, 0]], "relaxed_in": "r²SCAN", "starting_structure": "a calculated one from the Materials Project"}, "ground_state": {"method": "r²SCAN", "program": "our DFT code", "energy_above_hull_meV_per_atom": 0, "magnetic_order_without_4f_moments": "none"}, "notes_on_the_results": {"notes": ["The bands are r²SCAN's, corrected by a fit to HSE06's own levels at 60 k-points. Near the edges the fit misses a point that is left out of it by about 2 meV, on average.", "The bands have a gap of 4.12 eV, against a gap of 3.41 eV in r²SCAN. The 4f electrons of Ho are held in the core. That leaves out their moments, which would scatter the carriers, and their levels, which may lie in the gap and trap them.", "Within 0.3 eV of their bottom, the conduction bands have minima at K (2 valleys) and at Γ (one valley, 0.12 eV higher). Valleys with a barrier of under 15 meV between them count as one.", "These bands leave out spin–orbit coupling, which our DFT code can't give with the PAW files that we made to hold 4f in the core. It would change the coefficient wherever it splits or moves a band's edge. In VASP's r²SCAN, the bands have a gap of 3.35 eV with it, and a gap of 3.42 eV without.", "The highest power factor is sought among the dopings of 10¹⁷ to 10²¹ per cm³ that give the coefficient the carriers' own sign, and leave the Fermi level within 0.5 eV of the gap. At 300 K its coefficient is under 100 μV/K in size, so the carriers' own conduction of heat would leave a poor thermoelectric.", "The remaining notes are on the crystal's structure and ground state.", "Learned potentials relaxed some other structures of this formula and put them higher, and DFT didn't calculate them, so one may still be lower."]}, "run_times": {"this_property": ["Our DFT code, r²SCAN single point with band energies, 5 runs (5 atoms, 144 k-points): from 5 s (bands at 35 k-points) to 9 s (bands at 100 k-points) on 4 vCPUs (AMD EPYC), summing to 36 s.", "Gaussian-process model of a hybrid's correction to the bands, 3 runs: 1 s each on 4 vCPUs (AMD EPYC), summing to 3 s.", "Our DFT code, HSE06 single point with band energies, 2 runs (5 atoms, 75 k-points, light settings): 58 s (bands at 20 k-points) and 97 s (bands at 28 k-points) on 16 vCPUs (AMD EPYC).", "BoltzTraP2, band interpolation and Boltzmann transport (5 atoms, 4 bands, 184 irreducible k-points): 10 s on 4 vCPUs (AMD EPYC).", "BoltzTraP2, band interpolation and search for valleys (5 atoms, 4 bands, 184 irreducible k-points): 5 s on 4 vCPUs (AMD EPYC).", "Together these used 45 vCPU-minutes."]}}